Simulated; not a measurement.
{"material": "P6/mmm LaCu₂(10-11) on P6₃/mmc Ti₂AlC(0001)", "family": "joints between two conductors", "design": {"substrate": "Ti2AlC", "film": "LaCu2", "fit": 1}, "method": "One abrupt interface between two stoichiometric slabs in vacuum, at 0 K, with the film strained to the substrate. Indices are on the axes of each space group's standard setting. Each crystal was relaxed beforehand in r²SCAN+rVV10 in VASP. The learned potential PET-MAD ranked its faces and endings, and with D3 chose the arrangement, and but for magnetic metals and some other magnets set the film's thinning and inner displacements and each slab's far face, which DFT holds as they are. r²SCAN+rVV10 in our DFT code (PAW, 480 eV, dipole correction) relaxed up to 6 Å on each side of the interface, and the same atoms of each slab alone, for up to three pairs of endings. The values are those of the pair with the highest work of separation less the cost of its two cuts, which is the potential's less what the bare slabs gain in DFT.", "check_against_measurements": {"summary": "The works were compared with published values for 30 pairs. The 6 pairs of solid elements, whose values rest on estimated surface energies, were 0.27 J/m² off (root mean square), but the 24 of a metal on a carbide, nitride or boride, mostly measured as liquid drops and then raised by 28% (the median by which the solid metals' calculated surface energies exceed their liquids' measured surface tensions), were 1.3 J/m² too high on average, and their differences hardly beat predicting none (1.15 against 1.26 J/m²). The work functions of 41 faces, nearly all of elements, were 0.31 eV off, and 0.11 eV too low on average. Works between other compounds, and the distance, are unchecked. About a fifth of the library was added after this comparison: most of its magnets, ordered alloys and semimetals, every crystal of over 24 atoms, and those with Pr, Nd or a noble gas.", "properties": {"work of separation": {"bar": "missed, with an error in a change of 1.18 J/m², against a bar of 0.45 and 1.44 for predicting no change", "least_change_taken_as_resolved": "1.45 J/m²"}, "contact potential": {"bar": "missed, with an error in a change of 0.41 eV, against a bar of 0.30 and 0.82 for predicting no change", "least_change_taken_as_resolved": "0.45 eV"}}}, "warnings": ["Nothing tests how far the two crystals would react in time, or whether this interface could be grown. Other faces, endings or oxygen contents can give very different values."], "substrate": {"formula": "Ti2AlC", "space_group": "P6_3/mmc", "lattice_lengths_A": [3.052, 3.052, 13.682], "face": "(0001)", "cells_in_the_ending": 1, "outer_planes_before_relaxing": "Ti, C at 1.1 Å, Ti at 2.3 Å", "on_the_relaxed_bare_face": "each element's outermost atom lies at a depth of 0.0 Å for Ti, 1.1 Å for C and 4.6 Å for Al", "bare_work_function_eV": 4.82}, "film": {"formula": "LaCu2", "space_group": "P6/mmm", "lattice_lengths_A": [4.283, 4.283, 3.848], "face": "(10-11)", "cells_in_the_ending": 1, "outer_planes_before_relaxing": "Cu, La at 0.4 Å, Cu at 0.9 Å, Cu at 2.7 Å", "on_the_relaxed_bare_face": "each element's outermost atom lies at a depth of 0.0 Å for Cu and 0.2 Å for La", "note": "The lattice lengths are the unstrained crystal's, and the bare levels the strained film's.", "bare_work_function_eV": 3.26}, "fit": "3 cells of LaCu₂(10-11) on 8 of Ti₂AlC(0001), with [01-1-1] along [5-4-10], in 64.5 Å² and 109 atoms; the film is strained by −1.1% and −5.0% in the plane and +5.2% along its normal", "values": {"work_of_separation_J_per_m2": 3.08, "shortest_distance_across_A": 2.54, "contact_potential_eV": -1.56}, "standard_errors": {}, "definitions": {"work_of_separation_J_per_m2": "The energy to part the interface into two relaxed slabs, with the film still strained.", "shortest_distance_across_A": "The shortest distance between an atom of the substrate and one of the film.", "contact_potential_eV": "The film's work function less the substrate's, on the bare faces that join."}, "search": ["the learned potential PET-MAD, with D3's dispersion, relaxed 32 placings of 2 pairs of endings, and has a work of separation of 3.36 J/m² for this one", "Ti₂AlC ends, before relaxing and in one cell of its face, in Ti, C at 1.1 Å, Ti at 2.3 Å", "LaCu₂ ends, before relaxing and in one cell of its face, in Cu, La at 0.4 Å, Cu at 0.9 Å, Cu at 2.7 Å"], "other_endings": ["in the same DFT with Ti₂AlC ending in Al, Ti at 2.3 Å, which ranks 0.63 J/m² behind: contact potential −1.05 eV and work of separation 2.48 J/m², with a bare work function of 4.32 eV for Ti₂AlC and Cu–Al nearest across (its joined cell's furthest atom, of Cu, moved 0.85 Å)"], "bonding": "shortest distance across 2.54 Å (Cu–Ti, the film's atom first); contacts within 1.17 times their covalent radii and 0.7 Å of both atoms' shortest: Cu–Ti 21.7 per nm² at 2.54–3.14 Å, La–Ti 3.1 per nm² at 3.07–3.08 Å", "structure": {"cell_A": [[-1.526, 7.929, 0.0], [-7.63, -2.643, 0.0], [0.0, 0.0, 38.4]], "symbols": "Al Ti C Ti Al Ti C Ti Al Ti C Ti Al Ti C Ti Al Ti C Ti Al Ti C Ti Al Ti C Ti Al Ti C Ti Al Ti C Ti Al Ti C Ti Al Ti C Ti Al Ti C Ti Al Ti C Ti Al Ti C Ti Al Ti C Ti Al Ti C Ti Cu La Cu Cu La Cu Cu La Cu Cu La Cu Cu La Cu Cu La Cu Cu La Cu Cu La Cu Cu La Cu Cu La Cu Cu La Cu Cu La Cu Cu La Cu Cu La Cu Cu La Cu", "substrate_atoms": 64, "positions_from_the_learned_potential_A": [[-6.1, 1.76, 6.65], [-4.58, 0.88, 8.89], [-6.1, -0.0, 10.05], [-6.1, 1.76, 11.2], [-4.58, 0.88, 13.45], [-6.1, 1.75, 15.69], [-6.11, -0.0, 16.85], [-4.59, 0.91, 17.96], [-7.62, 4.4, 6.65], [-6.1, 3.52, 8.89], [-7.63, 2.64, 10.05], [-7.63, 4.4, 11.2], [-6.1, 3.52, 13.45], [-7.62, 4.4, 15.69], [-7.62, 2.63, 16.83], [-6.1, 3.51, 17.97], [-3.05, 1.76, 6.65], [-1.52, 0.88, 8.89], [-3.05, -0.0, 10.05], [-3.05, 1.76, 11.2], [-1.53, 0.88, 13.45], [-3.05, 1.75, 15.69], [-3.06, -0.01, 16.86], [-1.51, 0.88, 17.97], [-4.57, 4.4, 6.65], [-3.05, 3.52, 8.89], [-4.58, 2.64, 10.05], [-4.58, 4.4, 11.2], [-3.05, 3.52, 13.45], [-4.58, 4.41, 15.71], [-4.57, 2.64, 16.83], [-3.03, 3.51, 17.94], [-4.57, -0.88, 6.65], [-4.58, 6.17, 8.89], [-6.1, 5.29, 10.05], [-4.58, -0.88, 11.2], [-4.58, 6.17, 13.45], [-4.58, -0.89, 15.71], [-6.1, 5.29, 16.86], [-4.59, 6.17, 18.05], [-7.62, -0.88, 6.65], [-6.1, -1.76, 8.89], [-9.15, 5.29, 10.05], [-7.63, -0.88, 11.2], [-6.1, -1.76, 13.45], [-7.62, -0.88, 15.69], [-9.15, 5.28, 16.83], [-6.13, -1.77, 17.96], [-1.52, 4.4, 6.65], [-7.63, 0.88, 8.89], [-1.52, 2.64, 10.05], [-1.52, 4.4, 11.2], [-7.63, 0.88, 13.45], [-1.52, 4.4, 15.69], [-1.52, 2.64, 16.84], [-7.62, 0.87, 18.02], [-3.05, 7.05, 6.65], [-1.52, 6.17, 8.89], [-3.05, 5.29, 10.05], [-3.05, 7.05, 11.2], [-1.53, 6.17, 13.45], [-3.06, 7.04, 15.71], [-3.06, 5.29, 16.85], [-1.51, 6.15, 17.94], [-7.0, 2.87, 31.75], [-6.15, 0.04, 31.6], [-1.22, 4.23, 31.03], [-2.83, 5.17, 29.4], [-7.5, 3.17, 28.76], [-6.63, 0.32, 28.37], [-8.09, 1.16, 26.54], [-5.16, 1.82, 26.05], [-7.83, 3.36, 25.55], [-1.75, 6.93, 23.85], [-0.89, 4.04, 23.24], [-5.68, 2.08, 22.84], [-6.88, 2.52, 20.36], [-4.02, 3.36, 20.84], [-1.49, 4.39, 20.0], [-4.97, 6.4, 31.75], [-4.12, 3.56, 31.6], [-6.81, 5.12, 31.03], [-6.9, -1.88, 29.4], [-3.94, -1.24, 28.76], [-4.59, 3.84, 28.37], [-6.06, 4.68, 26.54], [-3.13, 5.34, 26.05], [-4.27, -1.05, 25.55], [-5.85, -0.13, 23.87], [-6.44, 4.9, 23.31], [-3.55, 5.58, 22.87], [-4.79, 6.3, 20.85], [-1.87, 7.09, 20.84], [-6.63, 4.95, 20.05], [-1.41, 1.99, 31.75], [-2.08, 7.08, 31.6], [-3.25, 0.71, 31.03], [-4.87, 1.65, 29.4], [-1.91, 2.28, 28.76], [-2.56, 7.36, 28.37], [-2.5, 0.28, 26.54], [-7.2, -1.71, 26.05], [-2.23, 2.47, 25.55], [-3.82, 3.35, 23.84], [-2.88, 0.5, 23.31], [-7.68, -1.39, 22.84], [-1.03, 2.05, 20.35], [-5.84, -0.15, 20.87], [-3.02, 0.64, 20.06]], "relaxed_positions_A": [[-6.1, 1.76, 6.65], [-4.58, 0.88, 8.89], [-6.1, -0.0, 10.05], [-6.1, 1.76, 11.2], [-4.58, 0.88, 13.45], [-6.11, 1.76, 15.71], [-6.11, 0.0, 16.86], [-4.58, 0.89, 17.99], [-7.62, 4.4, 6.65], [-6.1, 3.52, 8.89], [-7.63, 2.64, 10.05], [-7.63, 4.4, 11.2], [-6.1, 3.52, 13.45], [-7.63, 4.41, 15.71], [-7.63, 2.64, 16.86], [-6.11, 3.5, 18.01], [-3.05, 1.76, 6.65], [-1.52, 0.88, 8.89], [-3.05, -0.0, 10.05], [-3.05, 1.76, 11.2], [-1.53, 0.88, 13.45], [-3.05, 1.76, 15.71], [-3.05, -0.0, 16.88], [-1.51, 0.9, 18.01], [-4.57, 4.4, 6.65], [-3.05, 3.52, 8.89], [-4.58, 2.64, 10.05], [-4.58, 4.4, 11.2], [-3.05, 3.52, 13.45], [-4.58, 4.41, 15.73], [-4.58, 2.64, 16.86], [-3.03, 3.52, 17.98], [-4.57, -0.88, 6.65], [-4.58, 6.17, 8.89], [-6.1, 5.29, 10.05], [-4.58, -0.88, 11.2], [-4.58, 6.17, 13.45], [-4.58, -0.88, 15.72], [-6.1, 5.29, 16.88], [-4.6, 6.18, 18.08], [-7.62, -0.88, 6.65], [-6.1, -1.76, 8.89], [-9.15, 5.29, 10.05], [-7.63, -0.88, 11.2], [-6.1, -1.76, 13.45], [-7.63, -0.88, 15.71], [-9.16, 5.28, 16.86], [-6.11, -1.77, 17.99], [-1.52, 4.4, 6.65], [-7.63, 0.88, 8.89], [-1.52, 2.64, 10.05], [-1.52, 4.4, 11.2], [-7.63, 0.88, 13.45], [-1.53, 4.41, 15.71], [-1.52, 2.64, 16.86], [-7.63, 0.88, 18.01], [-3.05, 7.05, 6.65], [-1.52, 6.17, 8.89], [-3.05, 5.29, 10.05], [-3.05, 7.05, 11.2], [-1.53, 6.17, 13.45], [-3.06, 7.05, 15.73], [-3.07, 5.3, 16.89], [-1.51, 6.14, 17.98], [-6.98, 2.86, 31.94], [-6.13, 0.02, 31.79], [-1.2, 4.22, 31.22], [-2.81, 5.16, 29.59], [-7.48, 3.15, 28.95], [-6.61, 0.3, 28.56], [-8.07, 1.14, 26.73], [-5.14, 1.8, 26.24], [-7.81, 3.34, 25.74], [-1.73, 6.9, 24.02], [-0.85, 4.02, 23.42], [-5.61, 2.05, 22.95], [-6.82, 2.63, 20.5], [-3.89, 3.34, 20.92], [-1.34, 4.31, 20.03], [-4.95, 6.38, 31.94], [-4.1, 3.55, 31.79], [-6.79, 5.1, 31.22], [-6.88, -1.89, 29.59], [-3.92, -1.25, 28.95], [-4.57, 3.83, 28.56], [-6.04, 4.67, 26.73], [-3.11, 5.33, 26.24], [-4.25, -1.06, 25.74], [-5.8, -0.16, 24.02], [-6.41, 4.88, 23.44], [-3.51, 5.56, 22.99], [-4.75, 6.28, 20.99], [-1.78, 7.0, 20.92], [-6.52, 5.0, 20.07], [-1.39, 1.98, 31.94], [-2.06, 7.07, 31.79], [-3.23, 0.7, 31.22], [-4.85, 1.63, 29.59], [-1.89, 2.27, 28.95], [-2.54, 7.35, 28.56], [-2.48, 0.26, 26.73], [-7.18, -1.72, 26.24], [-2.21, 2.46, 25.74], [-3.78, 3.34, 24.02], [-2.85, 0.48, 23.44], [-7.62, -1.44, 22.95], [-1.1, 1.96, 20.49], [-5.91, -0.11, 20.9], [-3.01, 0.52, 20.07]], "largest_force_eV_per_A": 0.036}, "run_times": ["structure search with the learned potential PET-MAD and D3 (109 atoms): 169 s on 16 vCPUs (AMD EPYC).", "r²SCAN+rVV10 relaxation of a slab in our DFT code, 5 runs (45 to 109 atoms): 46 to 250 s each on 16 vCPUs (AMD EPYC, Intel Xeon).", "r²SCAN+rVV10 single point of a slab in our DFT code, 5 runs (45 to 109 atoms): 37 to 382 s each on 16 vCPUs (AMD EPYC, Intel Xeon)."]}